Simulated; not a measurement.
{"formula": "K2GeO2S", "space_group": "C2/m", "property": "Bader charges", "method": {"name": "r²SCAN, with Bader's analysis of the density", "program": "our DFT code", "known_error": "In our tests on over 100 crystals, our DFT code's and VASP's mean charges of an element differed by 0.01 e in the median, and by about 0.3 e at most, in perchlorates, where our DFT code's match a calculation with all the electrons."}, "notes": ["A Bader charge is not an oxidation state: in a salt it's usually smaller, and in an alloy it also counts how the atoms share the space.", "Our own script averages the atoms' charges, and gives any maximum of the density on a bond between two like atoms of a non-metal or metalloid to those atoms.", "The remaining notes are on the crystal's structure and ground state.", "The gap in r²SCAN is typically 20 to 30% too narrow, by our tests."], "values": {"mean_charges_e": {"K": 0.85, "Ge": 2.07, "O": -1.33, "S": -1.11}, "mean_basin_volumes_Å3": {"K": 21.3, "Ge": 10.1, "O": 19.5, "S": 37.3}}, "structure": {"cell": {"a": 12.562, "b": 6.316, "c": 8.195, "beta": 127.25}, "sites": [["K", "4i", 0.0875, 0, 0.3132], ["K", "4i", 0.3603, 0, 0.2567], ["Ge", "4i", 0.3816, 0, 0.8144], ["O", "4g", 0, 0.2983, 0], ["O", "4i", 0.3747, 0, 0.5991], ["S", "4i", 0.1955, 0, 0.7731]], "relaxed_in": "r²SCAN", "starting_structure": "a calculated one, made by putting other elements into a structure from the Materials Project or the Crystallography Open Database and relaxing it with the learned potential PET-OMat"}, "ground_state": {"method": "r²SCAN", "program": "our DFT code", "energy_above_hull_meV_per_atom": 35, "magnetic_order": "none"}, "run_times": {"this_property": ["Our DFT code, r²SCAN single point with Bader charges (12 atoms, 144 k-points): 39 s on 4 vCPUs (Intel Xeon)."]}}